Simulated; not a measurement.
{"formula": "ZrPt8Al2", "space_group": "Immm", "property": "electric field gradients and quadrupole couplings", "method": {"name": "r²SCAN", "program": "dft", "known_error": "These runs use's own PAW data, which differ from the ground state's."}, "notes": ["The gradients are for atoms at rest. Vzz is the tensor's principal value of largest size. A coupling is the size of eQVzz/h, for the isotope's tabulated quadrupole moment Q (Stone, IAEA, INDC(NDS)-0833, 2021). A site's number counts its element's sites in the structure's order.", "Spin–orbit coupling is left out, which can move the gradients at and beside Pt. In our tests it moved some heavy elements' by next to nothing, and Bi's in Bi₂Se₃ by over half."], "caution": "Some of these results are doubtful; see the notes after them.", "values": {"sites": {"Zr": {"Vzz_1e21_V_per_m2": 2.11, "asymmetry": 0.23, "isotope": "91Zr", "quadrupole_coupling_size_MHz": 8.98, "highest_NQR_line_MHz": 2.67}, "Pt1": {"Vzz_1e21_V_per_m2": -12.3, "asymmetry": 0.53, "Vzz_axis": "along c"}, "Pt2": {"Vzz_1e21_V_per_m2": -12.9, "asymmetry": 0.59, "Vzz_axis": "along b"}, "Pt3": {"Vzz_1e21_V_per_m2": 8.43, "asymmetry": 0.56, "Vzz_axis": "towards a neighbouring Al"}, "Al": {"Vzz_1e21_V_per_m2": 1.63, "asymmetry": 0.85, "isotope": "27Al", "quadrupole_coupling_size_MHz": 5.79, "highest_NQR_line_MHz": 1.57}}}, "structure": {"cell": {"a": 4, "b": 7.055, "c": 12.29}, "sites": [["Zr", "2a", 0, 0, 0], ["Pt", "4h", 0, 0.2016, 0.5], ["Pt", "4j", 0.5, 0, 0.1501], ["Pt", "8l", 0, 0.2802, 0.1652], ["Al", "4i", 0, 0, 0.3179]], "relaxed_in": "r²SCAN", "starting_structure": "a calculated one from the Alexandria database"}, "ground_state": {"method": "r²SCAN", "program": "dft", "energy_above_hull_meV_per_atom": 84, "magnetic_order": "none"}, "notes_on_the_results": {"notes": ["By Löwdin's projections in the DFT code, Pt1's d orbitals hold 9.01 electrons, and dxy + dx²−y² − (dxz + dyz)/2 − dz² is −0.01, with z along the axis of Vzz; Pt2's d orbitals hold 9.02 electrons, and dxy + dx²−y² − (dxz + dyz)/2 − dz² is −0.03, with z along the axis of Vzz; Pt3's d orbitals hold 9.04 electrons, and dxy + dx²−y² − (dxz + dyz)/2 − dz² is −0.04, with z along the axis of Vzz. These counts move charge from anions to cations, so they compare only between sites with like neighbours, and to about 0.03 electron. A positive imbalance makes Vzz more positive, but uneven p orbitals, which aren't counted, often outweigh it.", "The gradient at Pt1, Pt2 and Pt3 is what is left of large parts that cancel.", "At Zr and Al, a coarser mesh of k-points may change the gradient by up to a quarter, or by 0.04 × 10²¹ V/m² where it is small.", "We haven't compared a gradient at Pt1, Pt2 and Pt3 with measurement, so the known error doesn't cover it.", "Where the asymmetry is near 1, Vzz's sign and axis say little."]}, "run_times": {"this_property": ["r²SCAN single point with electric field gradients (11 atoms, 1,080 k-points): 92 s on 4 vCPUs (Intel Xeon).", "r²SCAN single point with electric field gradients on a coarser k-mesh as a check (11 atoms, 480 k-points): 28 s on 4 vCPUs (Intel Xeon).", "r²SCAN single point (11 atoms, 480 k-points): 52 s on 4 vCPUs (Intel Xeon).", "Together these used 11 vCPU-minutes."]}}